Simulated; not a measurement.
{"formula": "Zr2InN", "space_group": "Cmcm", "property": "optical response and colour of a metal", "method": {"name": "r²SCAN", "program": "dft", "known_error": "In our tests on 21 metals, its reflectance near 633 nm missed the measured one by 4 percentage points in the median, but by 19 to 28 in copper, TiN and AuAl₂, and in an earlier test by 38 in VN."}, "notes": ["The spectrum is that of independent particles, without local fields or spin–orbit coupling. The free electrons' damping isn't calculated, but taken as 0.1 eV. The transitions between bands are smeared by 0.1 eV, and their lifetimes, which would smooth peaks and dips, are left out.", "A reflectance is a flat surface's at normal incidence, and the colour is that of its mirror reflection in daylight. They and ε are means over polarisations. The film is free-standing and has that mean ε, and the sunlight is AM1.5G. The sphere is far smaller than the wavelength, and a value for a range is a mean over photon energy.", "The lowest plasmon is taken as the first energy at which ε₁ rises through zero with an ε₂ under 2, or under 5 if that zero is sharp. The strongest peak of energy loss can lie far higher. Over 8 eV ε₁ often grazes zero, so the plasmon can be many eV wide, and another zero could have counted. Its energy hasn't been tested against measurement."], "caution": "The crystal's structure or ground state is in some doubt; see the notes after the results.", "structure": {"cell": {"a": 3.26, "b": 18.233, "c": 4.639}, "sites": [["Zr", "4c", 0, 0.1165, 0.25], ["Zr", "4c", 0, 0.2877, 0.25], ["In", "4c", 0, 0.4537, 0.25], ["N", "4c", 0, 0.7032, 0.25]], "relaxed_in": "r²SCAN", "starting_structure": "a calculated one from the Alexandria database"}, "values": {"unscreened_plasma_energy_of_free_electrons_eV": 3.6, "least_unscreened_plasma_energy_over_polarisations_eV": 3.02, "polarisation_of_plasmon_and_onset": "along a", "lowest_plasmon_eV": 14.36, "interband_onset_eV": null, "reflectance_percent": {"450 nm": 51, "550 nm": 50, "633 nm": 50, "650 nm": 51}, "permittivity_at_633_nm": {"ε1": 1.2, "ε2": 16}, "interband_ε2": {"0.5 eV": 44, "0.75 eV": 45, "1 eV": 31, "1.25 eV": 27, "1.5 eV": 25, "2 eV": 15, "3 eV": 14, "5 eV": 8.5}, "colour_CIELAB": {"L*": 76, "a*": -1, "b*": -1, "C*": 1}, "sunlight_absorbed_by_an_opaque_piece_percent": 45, "daylight_through_a_10_nm_film_percent": 26, "width_of_hyperbolic_range_eV": 0.0, "absorption_of_a_small_sphere_in_water_um2_per_um3": {"400 to 700 nm": 15, "700 to 1350 nm": 5.4}, "mean_interband_ε2_from_800_to_2500_nm": 34}, "ground_state": {"method": "r²SCAN", "program": "dft", "energy_above_hull_meV_per_atom": 79, "magnetic_order": "none"}, "notes_on_the_results": {"notes": ["The free electrons' plasma energy is 3.60 eV (4.1 along a, 3.0 along b and 3.6 along c). The plasmon is given for light polarised along a, where the crystal conducts best. That polarisation's ε₁ first rises through zero at 1.14 eV, but with an ε₂ of 29 that is too damped to count as a plasmon. The lowest zero that is sharp, or has little loss, is the plasmon at 14.36 eV.", "For light polarised along a, the ε₂ of the transitions between bands is already over 1 at 0.3 eV, the lowest energy that is looked at, so no onset is given. A clear window, in which it stays under 1 just above the plasmon, is looked for only where the plasmon lies under 5 eV.", "At 633 nm, by axis, ε is −4.0 + 17i along a, 0.05 + 16i along b and 7.5 + 14i along c. Depending on the polarisation, it reflects 56% along a, 50% along b and 42% along c, a contrast of 14 points.", "The absorption of a small sphere of it in water has no strong, clear peak between 0.5 and 5 eV, but rises to 59 μm² per μm³ by 5 eV. The sphere's plasmon needs ε₁ near −3.5 and a small ε₂.", "From 2.13 eV to 4.39 eV, ε₁ is negative for one polarisation and positive for another, and that is the widest of several such stretches. But to count as hyperbolic it has to be larger in size than ε₂ in both, and no such range is 0.05 eV wide. Within that stretch it comes nearest at 2.44 eV, where ε is −3.9 + 16i along a, 2.1 + 15i along b and 9.0 + 18i along c.", "The remaining notes are on the crystal's structure and ground state.", "The crystal lies 79 meV per atom above another structure of this formula, one from the Materials Project in space group P6_3/mmc."]}, "run_times": {"this_property": ["r²SCAN single point with independent-particle optics (8 atoms, 450 k-points, 225-point k-mesh for the optics, 106 bands, k·p interpolation between the k-points): 78 s on 4 vCPUs (AMD EPYC)."]}}